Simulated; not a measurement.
{"material": "Im-3m Nb(110) on Fm-3m PaAs(100)", "family": "joints between two conductors", "design": {"substrate": "PaAs", "film": "Nb", "fit": 1}, "method": "One abrupt interface between two stoichiometric slabs in vacuum, at 0 K, with the film strained to the substrate. Indices are on the axes of each space group's standard setting. Each crystal was relaxed beforehand in r²SCAN+rVV10 in VASP. The learned potential PET-MAD ranked its faces and endings, and with D3 chose the arrangement, and but for magnetic metals and some other magnets set the film's thinning and inner displacements and each slab's far face, which DFT holds as they are. r²SCAN+rVV10 in our DFT code (PAW, 480 eV, dipole correction) relaxed up to 6 Å on each side of the interface, and the same atoms of each slab alone, for up to three pairs of endings. The values are those of the pair with the highest work of separation less the cost of its two cuts, which is the potential's less what the bare slabs gain in DFT.", "check_against_measurements": {"summary": "The works were compared with published values for 30 pairs. The 6 pairs of solid elements, whose values rest on estimated surface energies, were 0.27 J/m² off (root mean square), but the 24 of a metal on a carbide, nitride or boride, mostly measured as liquid drops and then raised by 28% (the median by which the solid metals' calculated surface energies exceed their liquids' measured surface tensions), were 1.3 J/m² too high on average, and their differences hardly beat predicting none (1.15 against 1.26 J/m²). The work functions of 41 faces, nearly all of elements, were 0.31 eV off, and 0.11 eV too low on average. Works between other compounds, and the distance, are unchecked. About a fifth of the library was added after this comparison: most of its magnets, ordered alloys and semimetals, every crystal of over 24 atoms, and those with Pr, Nd or a noble gas.", "properties": {"work of separation": {"bar": "missed, with an error in a change of 1.18 J/m², against a bar of 0.45 and 1.44 for predicting no change", "least_change_taken_as_resolved": "1.45 J/m²"}, "contact potential": {"bar": "missed, with an error in a change of 0.41 eV, against a bar of 0.30 and 0.82 for predicting no change", "least_change_taken_as_resolved": "0.45 eV"}}}, "warnings": ["Nothing tests how far the two crystals would react in time, or whether this interface could be grown. Other faces, endings or oxygen contents can give very different values."], "substrate": {"formula": "PaAs", "space_group": "Fm-3m", "lattice_lengths_A": [5.767, 5.767, 5.767], "face": "(100)", "cells_in_the_ending": 1, "outer_planes_before_relaxing": "PaAs, PaAs at 2.9 Å", "on_the_relaxed_bare_face": "each element's outermost atom lies at a depth of 0.0 Å for As and 0.4 Å for Pa", "bare_work_function_eV": 3.31}, "film": {"formula": "Nb", "space_group": "Im-3m", "lattice_lengths_A": [3.294, 3.294, 3.294], "face": "(110)", "cells_in_the_ending": 1, "outer_planes_before_relaxing": "Nb, Nb at 2.3 Å", "note": "The lattice lengths are the unstrained crystal's, and the bare levels the strained film's.", "bare_work_function_eV": 4.72}, "fit": "9 cells of Nb(110) on 4 of PaAs(100), with [1-1-1] along [011], in 66.5 Å² and 77 atoms; the film is strained by +1.1% and −4.7% in the plane and +3.0% along its normal", "values": {"work_of_separation_J_per_m2": 3.02, "shortest_distance_across_A": 2.53, "contact_potential_eV": 1.41}, "standard_errors": {}, "definitions": {"work_of_separation_J_per_m2": "The energy to part the interface into two relaxed slabs, with the film still strained.", "shortest_distance_across_A": "The shortest distance between an atom of the substrate and one of the film.", "contact_potential_eV": "The film's work function less the substrate's, on the bare faces that join."}, "search": ["the learned potential PET-MAD, with D3's dispersion, relaxed 32 placings, and has a work of separation of 3.29 J/m² for this one", "PaAs ends, before relaxing and in one cell of its face, in PaAs, PaAs at 2.9 Å"], "other_endings": [], "bonding": "shortest distance across 2.53 Å (Nb–Pa, the film's atom first); contacts within 1.17 times their covalent radii and 0.7 Å of both atoms' shortest: Nb–Pa 12.0 per nm² at 2.53–3.23 Å, Nb–As 15.0 per nm² at 2.58–3.27 Å", "structure": {"cell_A": [[8.156, 0.0, 0.0], [0.0, 8.156, 0.0], [0.0, 0.0, 34.56]], "symbols": "Pa As Pa As Pa As Pa As Pa As Pa As Pa As Pa As Pa As Pa As Pa As Pa As Pa As Pa As Pa As Pa As Nb Nb Nb Nb Nb Nb Nb Nb Nb Nb Nb Nb Nb Nb Nb Nb Nb Nb Nb Nb Nb Nb Nb Nb Nb Nb Nb Nb Nb Nb Nb Nb Nb Nb Nb Nb Nb Nb Nb Nb Nb Nb Nb Nb Nb", "substrate_atoms": 32, "positions_from_the_learned_potential_A": [[2.05, 2.02, 7.3], [0.0, 8.13, 6.93], [0.01, 8.16, 9.93], [2.05, 2.04, 10.04], [2.04, 2.05, 12.92], [0.0, 0.01, 12.79], [8.15, 8.15, 15.62], [2.05, 2.07, 15.91], [2.05, 6.09, 7.3], [0.0, 4.05, 6.93], [0.01, 4.08, 9.93], [2.05, 6.12, 10.04], [2.03, 6.12, 12.9], [0.0, 4.09, 12.86], [8.14, 4.1, 15.74], [2.08, 6.09, 15.78], [6.13, 2.02, 7.3], [4.08, 8.13, 6.93], [4.09, 8.16, 9.93], [6.12, 2.04, 10.04], [6.13, 2.05, 12.87], [4.08, 0.01, 12.76], [4.08, 0.02, 15.56], [6.11, 2.07, 15.71], [6.13, 6.09, 7.3], [4.08, 4.05, 6.93], [4.09, 4.08, 9.93], [6.12, 6.12, 10.04], [6.13, 6.13, 12.91], [4.08, 4.09, 12.72], [4.07, 4.06, 15.46], [6.05, 6.09, 15.89], [1.7, 6.81, 27.63], [0.8, 5.45, 25.35], [1.71, 6.81, 22.94], [0.8, 5.45, 20.6], [1.64, 6.85, 18.23], [2.61, 4.09, 27.63], [1.7, 2.73, 25.35], [2.61, 4.09, 22.94], [1.73, 2.71, 20.54], [2.56, 4.1, 18.02], [7.14, 6.81, 27.63], [6.24, 5.45, 25.35], [7.14, 6.81, 22.94], [6.2, 5.46, 20.53], [7.1, 6.81, 18.21], [8.05, 4.09, 27.63], [7.14, 2.73, 25.35], [8.05, 4.09, 22.94], [7.12, 2.72, 20.59], [8.06, 4.09, 18.41], [0.8, 1.37, 27.63], [8.05, 0.01, 25.35], [0.8, 1.37, 22.94], [8.04, 0.01, 20.61], [0.81, 1.38, 18.21], [4.42, 6.81, 27.63], [3.52, 5.45, 25.35], [4.42, 6.81, 22.94], [3.52, 5.45, 20.49], [4.37, 6.73, 18.13], [5.33, 4.09, 27.63], [4.42, 2.73, 25.35], [5.33, 4.09, 22.94], [4.42, 2.74, 20.5], [5.39, 4.05, 18.03], [6.23, 1.37, 27.63], [5.33, 0.01, 25.35], [6.24, 1.37, 22.94], [5.31, 0.0, 20.57], [6.25, 1.32, 18.19], [3.52, 1.37, 27.63], [2.61, 0.01, 25.35], [3.52, 1.37, 22.94], [2.62, 0.01, 20.59], [3.54, 1.39, 18.18]], "relaxed_positions_A": [[2.05, 2.02, 7.3], [0.0, 8.13, 6.93], [0.01, 8.16, 9.93], [2.05, 2.04, 10.04], [2.07, 2.02, 12.94], [0.02, -0.01, 12.79], [8.21, 8.05, 15.66], [2.02, 2.06, 15.94], [2.05, 6.09, 7.3], [0.0, 4.05, 6.93], [0.01, 4.08, 9.93], [2.05, 6.12, 10.04], [2.05, 6.1, 12.91], [0.03, 4.06, 12.94], [8.11, 4.1, 15.93], [2.18, 5.98, 15.84], [6.13, 2.02, 7.3], [4.08, 8.13, 6.93], [4.09, 8.16, 9.93], [6.12, 2.04, 10.04], [6.13, 2.03, 12.83], [4.1, -0.03, 12.77], [4.07, 0.03, 15.61], [6.23, 1.93, 15.59], [6.13, 6.09, 7.3], [4.08, 4.05, 6.93], [4.09, 4.08, 9.93], [6.12, 6.12, 10.04], [6.14, 6.1, 12.93], [4.09, 4.08, 12.77], [4.16, 3.9, 15.6], [6.0, 6.08, 15.95], [1.64, 6.88, 27.71], [0.73, 5.52, 25.42], [1.64, 6.89, 23.02], [0.73, 5.53, 20.66], [1.59, 6.89, 18.25], [2.54, 4.16, 27.71], [1.64, 2.81, 25.42], [2.55, 4.17, 23.02], [1.69, 2.76, 20.61], [2.55, 4.16, 18.14], [7.08, 6.88, 27.71], [6.17, 5.52, 25.42], [7.08, 6.89, 23.02], [6.14, 5.57, 20.58], [7.06, 6.94, 18.25], [7.98, 4.16, 27.71], [7.08, 2.81, 25.42], [7.98, 4.17, 23.02], [7.08, 2.79, 20.65], [8.02, 4.15, 18.46], [0.73, 1.45, 27.71], [7.98, 0.09, 25.42], [0.73, 1.45, 23.02], [7.98, 0.1, 20.65], [0.74, 1.42, 18.25], [4.36, 6.88, 27.71], [3.45, 5.52, 25.42], [4.36, 6.89, 23.02], [3.43, 5.57, 20.57], [4.31, 6.84, 18.15], [5.26, 4.16, 27.71], [4.36, 2.81, 25.42], [5.27, 4.17, 23.02], [4.38, 2.79, 20.6], [5.33, 4.21, 18.21], [6.17, 1.45, 27.71], [5.26, 0.09, 25.42], [6.17, 1.45, 23.02], [5.26, 0.1, 20.61], [6.17, 1.49, 18.13], [3.45, 1.45, 27.71], [2.54, 0.09, 25.42], [3.45, 1.45, 23.02], [2.55, 0.09, 20.63], [3.5, 1.48, 18.23]], "largest_force_eV_per_A": 0.04}, "run_times": ["structure search with the learned potential PET-MAD and D3 (77 atoms): 101 s on 16 vCPUs (AMD EPYC).", "r²SCAN+rVV10 relaxation of a slab in our DFT code, 2 runs (32 to 77 atoms): 107 to 2,227 s each on 16 vCPUs (AMD EPYC, Intel Xeon).", "r²SCAN+rVV10 single point of a slab in our DFT code, 2 runs (32 to 77 atoms): 310 to 1,006 s each on 16 vCPUs (Intel Xeon).", "r²SCAN+rVV10 relaxation of a slab in our DFT code (45 atoms): 22 s on 16 vCPUs (Intel Xeon).", "r²SCAN+rVV10 single point of a slab in our DFT code (45 atoms): 19 s on 16 vCPUs (Intel Xeon)."]}